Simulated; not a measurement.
{"formula": "SrAu2Ga3", "space_group": "C2/m", "property": "Bader charges", "method": {"name": "r²SCAN, with Bader's analysis of the density", "program": "our DFT code", "known_error": "In our tests on over 100 crystals, our DFT code's and VASP's mean charges of an element differed by 0.01 e in the median, and by about 0.3 e at most, in perchlorates, where our DFT code's match a calculation with all the electrons."}, "notes": ["Sites are numbered by element in the order of the structure's list, and are given only where an element's atoms differ by 0.05 e or more.", "A Bader charge is not an oxidation state: in a salt it's usually smaller, and in an alloy it also counts how the atoms share the space.", "Our own script averages the atoms' charges, and gives any maximum of the density on a bond between two like atoms of a non-metal or metalloid to those atoms.", "Electrons between the atoms, as in an electride, count as an atom's unless the density has a maximum there.", "The values leave out spin–orbit coupling."], "structure": {"cell": {"a": 15.852, "b": 4.355, "c": 8.158, "beta": 114.09}, "sites": [["Sr", "4i", 0.144, 0, 0.0945], ["Au", "4i", 0.1775, 0, 0.6385], ["Au", "4i", 0.4877, 0, 0.8197], ["Ga", "4i", 0.008, 0, 0.35], ["Ga", "4i", 0.3233, 0, 0.5549], ["Ga", "4i", 0.3649, 0, 0.2365]], "relaxed_in": "r²SCAN", "starting_structure": "a calculated one from the Alexandria database"}, "values": {"mean_charges_e": {"Sr": 1.43, "Au": -1.14, "Ga": 0.28}, "charges_of_unlike_sites_e": {"Ga1": 0.34, "Ga2": 0.37, "Ga3": 0.15}, "mean_basin_volumes_Å3": {"Sr": 19.4, "Au": 27.1, "Ga": 18.3}}, "ground_state": {"method": "r²SCAN", "program": "our DFT code", "energy_above_hull_meV_per_atom": 68, "magnetic_order": "none"}, "run_times": {"this_property": ["Our DFT code, r²SCAN single point with Bader charges (12 atoms, 384 k-points): 13 s on 16 vCPUs (AMD EPYC)."]}}